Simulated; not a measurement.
{"formula": "Sr2CaAuN", "space_group": "P4/mmm", "property": "relaxed structure and formation energy", "method": {"name": "r²SCAN+rVV10", "program": "dft"}, "notes": ["A learned potential took the relaxation's first steps, and DFT finished it. No distortion of lower symmetry was looked for, except any that an order of spins or orbitals brings, so the crystal may be unstable against one.", "The values with spin–orbit coupling rest on a further run, with no atom moved. All the others leave it out.", "The hull is built from a list of measured and predicted phases of these elements, in the same method. Most of those were relaxed by a learned potential and then loosely by DFT, which in a few left the potential's cell as it was.", "In our tests the cohesive energies of 22 transition metals missed by 0.4 eV per atom on average, and a compound carries its elements' errors in proportion.", "The states at the Fermi level are averaged over about 0.1 eV.", "Our list of phases has no other structure of this formula, so none was compared."], "structure": {"cell": {"a": 5.162, "c": 4.755}, "sites": [["Sr", "2e", 0, 0.5, 0.5], ["Ca", "1a", 0, 0, 0], ["Au", "1c", 0.5, 0.5, 0], ["N", "1b", 0, 0, 0.5]], "relaxed_in": "r²SCAN+rVV10", "before_relaxation": {"source": "a calculated one from the Alexandria database", "space_group": "P4/mmm", "cell": {"a": 5.23, "c": 4.814}, "sites": [["Sr", "2e", 0, 0.5, 0.5], ["Ca", "1a", 0, 0, 0], ["Au", "1c", 0.5, 0.5, 0], ["N", "1b", 0, 0, 0.5]]}}, "values": {"formation_energy_eV_per_atom": -0.714, "energy_above_hull_meV_per_atom": 96, "cohesive_energy_eV_per_atom": 3.66, "band_gap_eV": 0.0, "states_at_fermi_level_per_eV_per_atom": 0.49, "unenhanced_sommerfeld_coefficient_mJ_per_K2_per_mol_of_atoms": 1.15, "density_g_per_cm3": 5.59, "volume_Å3_per_atom": 25.34, "magnetic_order": "none", "formation_energy_with_spin_orbit_eV_per_atom": -0.721, "band_gap_with_spin_orbit_eV": 0.0, "states_at_fermi_level_with_spin_orbit_per_eV_per_atom": 0.44, "dimensions_of_bonding": 3, "is_polar": false, "nearest_neighbours_Å": {"Ca–N": 2.38, "Sr–N": 2.58, "Sr–Au": 3.51}, "neighbours": {"Sr": "2 N at 2.58 Å (180° apart), 4 Ca at 3.51 Å and 4 Au at 3.51 Å", "Ca": "2 N at 2.38 Å (180° apart), 8 Sr at 3.51 Å and 4 Au at 3.65 Å", "Au": "8 Sr at 3.51 Å and 4 Ca at 3.65 Å [cuboctahedron]", "N": "2 Ca at 2.38 Å and 4 Sr at 2.58 Å [NCa₂Sr₄ octahedron]"}, "shortest_distances_of_other_pairs_Å": {"Sr–Sr": 3.65}, "lowest_mixture_of_other_formulas": [{"formula": "SrAu", "space_group": "P2_1/m", "share_of_atoms": 0.4, "formation_energy_eV_per_atom": -0.783, "structure_is_from": "the Materials Project"}, {"formula": "Ca2N", "space_group": "R-3m", "share_of_atoms": 0.3, "formation_energy_eV_per_atom": -0.931, "structure_is_from": "the Materials Project"}, {"formula": "Sr2N", "space_group": "R-3m", "share_of_atoms": 0.3, "formation_energy_eV_per_atom": -0.724, "structure_is_from": "the Materials Project"}], "energy_above_that_mixture_meV_per_atom": 96}, "notes_on_the_results": {"notes": ["The formation energy is relative to fcc Sr (ferromagnetic in r²SCAN+rVV10, unlike the real metal; the moments lower that metal by about 8 meV per Sr atom), fcc Ca, fcc Au and N₂ molecules.", "No moments survive from a start with parallel spins."], "on_the_method": {"known_error": "On compounds with a large volume per atom in our tests, it missed measured formation enthalpies by 0.06 eV per atom and volumes by 1.7% on average. Its competing phases and elements may have used any of our builds. Put on one zero, their energies agreed within 0.13 meV per atom in nine of ten, but about one magnetic run in fifty ended in another state."}}, "run_times": {"relaxation_and_ground_state": ["The learned potential PET-MAD, first guess at the structure, which DFT may not use (5 atoms): 10 s on 4 vCPUs (AMD EPYC).", "r²SCAN+rVV10 single point, 4 runs (5 atoms): from 6 s (250 k-points, light settings) to 14 s (72 k-points, spin-polarised) on 4 vCPUs (AMD EPYC), summing to 40 s.", "r²SCAN+rVV10 relaxation (5 atoms, 288 k-points, 5 steps): 14 s on 4 vCPUs (AMD EPYC).", "r²SCAN+rVV10 single point with band energies (5 atoms, 360 k-points, bands at 165 k-points): 10 s on 4 vCPUs (AMD EPYC).", "r²SCAN+rVV10 single point with density of states (5 atoms, 128 k-points, 1,024-point k-mesh for the density of states): 12 s on 4 vCPUs (AMD EPYC).", "r²SCAN+rVV10+SOC single point with density of states (5 atoms, 128 k-points, 1,024-point k-mesh for the density of states): 11 s on 16 vCPUs (AMD EPYC).", "Together these used 8.7 vCPU-minutes."]}}